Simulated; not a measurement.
{"formula": "Lu2V2O7", "space_group": "Fd-3m", "property": "magnetic ordering temperature, exchange couplings and magnons", "method": {"name": "r²SCAN+U (U = 1 eV on V) fit to collinear orders' energies, with a classical Monte Carlo", "program": "The DFT code and UppASD 6.0.2", "known_error": "On oxides and fluorides with a U it was mostly too low, and came within a quarter of the measured ordering temperature for 7 of 9 in our first test but only 1 of 11 in a second, where it gave 0.1 to 2 times the measured one, and it was far too high for a ferromagnetic iodide."}, "notes": ["The couplings are from the energies of collinear orders, with the relaxed crystal held. 10 runs were made, in cells of up to 44 atoms. The k-meshes have 32 to 64 points.", "The magnons are from linear spin-wave theory without anisotropy.", "The Curie–Weiss temperature is much rougher than an ordering temperature, and can have the wrong sign where couplings compete.", "A coupling's neighbours are the number of such pairs that an atom of its first site has, on average.", "With the same couplings, quantum spins S would have mean-field and Curie–Weiss temperatures (S + 1)/S times as large as these classical ones.", "With a U the couplings and magnons may still be too strong. Classical spins order too low, which can hide that in the temperature.", "The remaining notes are on the crystal's structure and ground state.", "r²SCAN+U can choose the wrong magnetic order, or give one to a crystal that really has none.", "A U can give moments to a compound with one d electron that really has none, as it does the metal SrVO₃, and VO₂, whose ions really pair."], "structure": {"origin_choice": 2, "cell": {"a": 9.905}, "sites": [["Lu", "16c", 0, 0, 0], ["V", "16d", 0.5, 0.5, 0.5], ["O", "8a", 0.125, 0.125, 0.125], ["O", "48f", 0.4178, 0.125, 0.125]], "relaxed_in": "r²SCAN+U (U = 1 eV on V)", "starting_structure": "a calculated one from the Materials Project"}, "values": {"curie_temperature_K": 60, "mean_field_temperature_K": 86, "curie_weiss_temperature_K": 86, "model_keeps_the_order": true, "magnon_bandwidth_meV": 59, "spin_wave_stiffness_meV_Å2": 103, "exchange_stiffness_pJ_per_m": 0.68, "mean_spins_with_what_they_induce_μB": {"V": 1.0}, "chief_couplings": [{"pair": "V–V", "distance_Å": 3.5, "neighbours": 6, "J_meV": 3.53}, {"pair": "V–V", "distance_Å": 6.07, "neighbours": 12, "J_meV": 0.03}, {"pair": "V–V", "distance_Å": 7.0, "neighbours": 12, "J_meV": 0.06}]}, "measured": ["The measured magnetic order is ferromagnetic, at 5 K, by magnetisation measurements, on a polycrystal (Knoke et al., arXiv:cond-mat/0610680, 2006).", "The measured Curie temperature is 72 K, by low-field magnetisation measurements, on a polycrystal (Knoke et al., arXiv:cond-mat/0610680, 2006).", "The measured Weiss temperature is 97.4 K, from the high-temperature magnetic susceptibility, on a powder (Knoke et al., arXiv:cond-mat/0610680, 2006).", "A real order can be non-collinear, or repeat over a longer distance than any of the few arrangements that are calculated.", "A measured Weiss temperature is the intercept of a fit, and depends on the range that is fitted and on the crystal field as well as on the exchange.", "Measured: Curie temperature 72.5 K (pyrochlore)."], "ground_state": {"method": "r²SCAN+U", "program": "dft", "energy_above_hull_meV_per_atom": 35, "magnetic_order": "ferromagnetic"}, "notes_on_the_results": {"notes": ["They are fitted to E = −Σ J e·e over pairs of unit vectors, so a positive J favours parallel spins. There are 4 couplings, out to 7.0 Å, which take in those of longer bonds. The fit misses the energies by 0.01 meV per spin, where those energies span 15 meV per spin.", "All of one atom's couplings add up to: V +22.3 meV.", "In the model this order is stable against every small turn, so no spiral, canting or other order lies lower."]}, "run_times": {"this_property": ["r²SCAN+U single point, 3 runs (22 atoms, 4×4×4 k-mesh, spin-polarised): 19 to 85 s each on 4 vCPUs, summing to 2.2 min.", "r²SCAN+U single point, 7 runs (44 atoms, spin-polarised): from 47 s to 2.1 min (both of those: 36 k-points) on 16 vCPUs (AMD EPYC), summing to 9.3 min.", "UppASD, classical Heisenberg Monte Carlo temperature scan with the model's ground state and spin waves (4 spins and 60 couplings per cell, supercells of some thousands of spins): 15 s on 16 vCPUs (AMD EPYC).", "Together these used 2.7 vCPU-hours."]}}